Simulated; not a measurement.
{"formula": "Ni3OF5", "space_group": "P1", "property": "Bader charges", "method": {"name": "r²SCAN+U (U = 2.4 eV on Ni), with Bader's analysis of the density", "program": "our DFT code", "known_error": "In our tests on over 100 crystals, our DFT code's and VASP's mean charges of an element differed by 0.01 e in the median, and by about 0.3 e at most, in perchlorates, where our DFT code's match a calculation with all the electrons."}, "notes": ["A Bader charge is not an oxidation state: in a salt it's usually smaller, and in an alloy it also counts how the atoms share the space.", "Our own script averages the atoms' charges, and gives any maximum of the density on a bond between two like atoms of a non-metal or metalloid to those atoms.", "The remaining notes are on the crystal's structure and ground state.", "In our tests on five chlorides and bromides, the gap in r²SCAN with a U was up to 1.5 eV too narrow. We have tested no fluoride, whose gap may be several eV too narrow.", "r²SCAN+U can choose the wrong magnetic order, or give one to a crystal that really has none."], "caution": "The crystal's structure or ground state is in some doubt; see the notes after the results.", "values": {"mean_charges_e": {"Ni": 1.52, "O": -0.78, "F": -0.75}, "mean_basin_volumes_Å3": {"Ni": 8.6, "O": 12.4, "F": 12.2}}, "structure": {"cell": {"a": 4.655, "b": 5.566, "c": 7.68, "alpha": 86, "beta": 89.26, "gamma": 89}, "sites": [["Ni", "1a", 0, 0, 0], ["Ni", "1a", 0.0011, 0.3317, 0.6643], ["Ni", "1a", 0.4774, 0.8465, 0.6736], ["Ni", "1a", 0.4844, 0.1716, 0.341], ["Ni", "1a", 0.487, 0.5123, 0.9988], ["Ni", "1a", 0.989, 0.6713, 0.3352], ["O", "1a", 0.2939, 0.1366, 0.5672], ["O", "1a", 0.2946, 0.8024, 0.9018], ["F", "1a", 0.1862, 0.9709, 0.2356], ["F", "1a", 0.1873, 0.3049, 0.9015], ["F", "1a", 0.1893, 0.6363, 0.5669], ["F", "1a", 0.294, 0.4707, 0.2336], ["F", "1a", 0.6854, 0.2057, 0.1024], ["F", "1a", 0.6885, 0.8721, 0.4397], ["F", "1a", 0.6934, 0.5391, 0.7649], ["F", "1a", 0.792, 0.0411, 0.7706], ["F", "1a", 0.7925, 0.7068, 0.1028], ["F", "1a", 0.794, 0.372, 0.4345]], "relaxed_in": "r²SCAN+U (U = 2.4 eV on Ni)", "starting_structure": "a calculated one from the Alexandria database"}, "ground_state": {"method": "r²SCAN+U", "program": "our DFT code", "energy_above_hull_meV_per_atom": 69, "magnetic_order": "antiferromagnetic"}, "notes_on_the_results": {"notes": ["The remaining notes are on the crystal's structure and ground state.", "A non-collinear magnetic order, of which none was calculated, is likely to be lower."]}, "run_times": {"this_property": ["Our DFT code, r²SCAN+U single point with Bader charges (36 atoms, 96 k-points, spin-polarised): 4.5 min on 16 vCPUs (Intel Xeon)."]}}